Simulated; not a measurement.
{"formula": "KNa5H6", "space_group": "C2/m", "property": "Bader charges", "method": {"name": "r²SCAN, with Bader's analysis of the density", "program": "our DFT code", "known_error": "In our tests on over 100 crystals, our DFT code's and VASP's mean charges of an element differed by 0.01 e in the median, and by about 0.3 e at most, in perchlorates, where our DFT code's match a calculation with all the electrons."}, "notes": ["A Bader charge is not an oxidation state: in a salt it's usually smaller, and in an alloy it also counts how the atoms share the space.", "Our own script averages the atoms' charges, and gives any maximum of the density on a bond between two like atoms of a non-metal or metalloid to those atoms.", "The remaining notes are on the crystal's structure and ground state.", "The gap in r²SCAN is typically 20 to 30% too narrow, by our tests."], "values": {"mean_charges_e": {"K": 0.74, "Na": 0.83, "H": -0.82}, "mean_basin_volumes_Å3": {"K": 21.1, "Na": 10.2, "H": 18.5}}, "structure": {"cell": {"a": 6.078, "b": 10.552, "c": 6.053, "beta": 109.4}, "sites": [["K", "2a", 0, 0, 0], ["Na", "2d", 0, 0.5, 0.5], ["Na", "4g", 0, 0.3324, 0], ["Na", "4h", 0, 0.1719, 0.5], ["H", "4i", 0.2659, 0, 0.7317], ["H", "8j", 0.2353, 0.3216, 0.7449]], "relaxed_in": "r²SCAN", "starting_structure": "a calculated one from the Alexandria database"}, "ground_state": {"method": "r²SCAN", "program": "our DFT code", "energy_above_hull_meV_per_atom": 24, "magnetic_order": "none"}, "run_times": {"this_property": ["Our DFT code, r²SCAN single point with Bader charges (12 atoms, 6×6×6 k-mesh): 18 s on 4 vCPUs (Intel Xeon)."]}}